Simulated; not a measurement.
{"formula": "BN", "crystal": "cubic BN", "space_group": "F-43m", "property": "how much a point defect lowers the lattice thermal conductivity", "of": {"defect": "F between the atoms", "charge": 1, "unpaired_electrons": 0, "masses_amu": {"F": 19.0}, "1e20_per_cm3_as_percent_of_the_atoms": 0.059}, "series": ["Defects between the atoms in cubic BN, at a charge of +1, as scatterers of heat", "F between the atoms in cubic BN, at each charge, as a scatterer of heat", "F between the atoms in different crystals, at a charge of +1, as a scatterer of heat"], "method": {"programs": "VASP 6.6.1 for the forces, phono3py 4.13 for three-phonon scattering and the Boltzmann equation, FourPhonon 1.3 for four-phonon scattering, and our own scripts for the sum over the three lowest branches, isotope scattering (by Tamura's formula), relaxations, force constants and T-matrix", "steps": ["The defect's spin and starting structure were taken from a separate search of ours in VASP, among several structures. By that search's energies in r²SCAN, set against HSE06's band edges, this is its stable charge for Fermi levels from 0 to 2.84 eV above the valence-band top, in a gap of 5.79 eV.", "It was relaxed in r²SCAN in supercells of 64 and 216 sites, and from r²SCAN's structure in HSE06 and in PBEsol in 64, each at that method's own lattice constants, in a uniform background charge. Since one k-point can distort a defect in the small supercell, r²SCAN relaxed it there with 4 symmetric ones, and the force that one alone then leaves was taken out of the other two methods' relaxations. Its distances and stretching constants are given for the large supercell in r²SCAN, and for the small one in the other two.", "In each of those, force constants were calculated for the guest and its first neighbours, and for any far-moved or spin-bearing atoms and their neighbours, by moves of ±0.02 Å, with symmetry used for equivalent atoms. In r²SCAN's small supercell that was done for the nearest 17 atoms, out to about the second neighbours, and every method takes the outer ones' part from there. HSE06 and PBEsol take the change from the small supercell to the large one from r²SCAN. Further out, to about 7 Å, the change in the force constants comes from the defect's strain and the pure crystal's third-order constants.", "Each phonon's rate of scattering is the T-matrix's, which holds to all orders for one defect in an endless crystal (after Mingo and others, 2010). It's averaged over the defect's orientations, multiplied by the concentration, and added to the phonon's other rates. A rate that is given for a frequency is a weighted mean over the phonons within about 12% of it, each scaled to it as the fourth power (or within about 20% and as the square, for the pure crystal's). So near a sharp resonance it can be far from the rate at that very frequency. Mass and bonds interfere, so their separate parts don't add up to the whole. A resonance here is a frequency at which one scattering channel's phase shift rises through an odd multiple of π/2, where that channel scatters as strongly as it can. It may be sharp or very broad, and is counted only if the shift goes on by at least 0.1π before it falls back. The shifts are found with the crystal's spectrum smoothed over about 0.2% of its highest frequency, so a resonance that needs a sharper feature of that spectrum, such as a flat band's edge, isn't counted. In 200 tests on coarser grids of frequencies and wavevectors, 96% gave the same result within 3%. In the others the lowest resonance moved by up to 60%, or was found on only one grid.", "The pure crystal was relaxed in each method, at 0 K and with no thermal expansion. HSE06's was relaxed in r²SCAN with the hybrid's change in the forces and stress added, as found in a supercell of 64 atoms.", "Its harmonic force constants come from moving each atom by ±0.02 Å, in r²SCAN in a supercell of 216 atoms. HSE06's and PBEsol's are those, plus the method's own difference from r²SCAN in 64 atoms. Each supercell has one k-point, away from Γ, and a cutoff of 420 eV. The dipoles' long-range part has VASP's Born charges in PBEsol, and the electronic permittivity in r²SCAN from our DFT code. It's multiplied by 0.97 in HSE06 and 0.83 in PBEsol, as fitted to their distant force constants.", "Its third- and fourth-order constants were fitted to the forces in small, randomly shaken supercells, in r²SCAN and in PBEsol. HSE06 has no fit of its own. It takes r²SCAN's, with the third order multiplied by 1.06, the ratio of the two methods' cubic forces in one shaken supercell.", "The conductivity is the lattice's alone, with three-phonon, four-phonon and natural isotope scattering, and is a mean over directions unless one is named. Relaxation times were summed over a mesh of 29,791 wavevectors, except in the three lowest branches, which our own script summed over 6,000 distinct ones that crowd towards Γ. There the three- and four-phonon rates are interpolated, with the three-phonon ones near Γ calculated on meshes two and four times as fine. For longer waves than were calculated, both are taken to fall as the square of the frequency. What the full solution of the Boltzmann equation adds to the relaxation times' result was taken from a mesh of 9,261 wavevectors, and the tunnelling between branches was added."], "known_error": "This method missed our pass mark against measurements at 300 K. For 11 impurities that give few free carriers, r²SCAN's added thermal resistivity is typically off by a factor of 1.6, either way, where the mark was 1.5. The worst three are off by 2.5 to 3, and the conductivity itself typically by 22%. Of 21 pairs of their samples that differ clearly, 15 are in the right order. A twelfth impurity gave no result. No interstitial is in that check. It's much worse for dopants that give free carriers. For five in Si, 3C-SiC and GaN, the measured added resistivity is typically four times r²SCAN's, and can be far more, probably because the carriers' own scattering is left out. So these values aren't those of a crystal with that many free carriers. The change in the force constants is cut off beyond the nearest atoms, in every method alike. Against r²SCAN's own forces for a frozen sound wave, on ten dopants, that put the bonds' part of the scattering off by about 10% in the middle of the acoustic band, and by a typical factor of 1.5 (2.7 at worst) at the lowest frequencies tested, either way. Against published calculations of 12 defects, r²SCAN's added resistivity is within 40% for nine. For three shallow dopants it's about two to four times smaller than theirs, which we haven't explained."}, "results": {"r²SCAN": {"mean_conductivity_at_300_K_without_free_carriers_W_per_m_K": {"pure": 788, "1e17 per cm³": 787, "1e18 per cm³": 776, "1e19 per cm³": 699, "1e20 per cm³": 425, "1e21 per cm³": 156}, "defects_per_cm3_that_lower_it_by": {"a tenth": 8.6e+18, "half": 1.2e+20}, "with_1e20_defects_per_cm3": {"fall_at_300_K_percent": 46, "added_thermal_resistivity_at_300_K_m_K_per_kW": 1.1, "conductivity_at_300_K_with_part_of_the_scattering_W_per_m_K": {"the change of the bonds alone, as if the guest had no mass": 448}, "other_conductivities_W_per_m_K": {"at 200 K": {"pure": 1530, "with_defects": 714}, "at 400 K": {"pure": 588, "with_defects": 348}, "at 600 K": {"pure": 414, "with_defects": 277}, "with boundaries that limit free paths to 20 nm, at 300 K": {"pure": 67.5, "with_defects": 57.9}, "with boundaries that limit free paths to 100 nm, at 300 K": {"pure": 216, "with_defects": 149}, "with boundaries that limit free paths to 1000 nm, at 300 K": {"pure": 535, "with_defects": 288}}, "below_which_half_of_the_heat_is_carried_by_relaxation_times_at_300_K": {"frequency_THz": {"pure": 11}, "free_path_nm": {"pure": 270}}, "mean_scattering_rates_of_phonons_at_300_K_per_ns": {"3 THz": {"by_the_defects": 0.21, "by_their_bonds_alone": 0.058, "in_the_pure_crystal": 5.4}, "4 THz": {"by_the_defects": 49, "by_their_bonds_alone": 0.2, "in_the_pure_crystal": 9.0}, "6 THz": {"by_the_defects": 3.1, "by_their_bonds_alone": 1.3, "in_the_pure_crystal": 19}, "8 THz": {"by_the_defects": 13, "by_their_bonds_alone": 7.9, "in_the_pure_crystal": 27}, "12 THz": {"by_the_defects": 70, "by_their_bonds_alone": 91, "in_the_pure_crystal": 39}, "16 THz": {"by_the_defects": 86, "by_their_bonds_alone": 94, "in_the_pure_crystal": 69}}}, "lowest_resonance": {"frequency_THz": 4.3}, "the_guest's_neighbours": [{"to": "1 N", "distance_Å": 1.37, "stretching_constant_eV_per_Å2": 25.7}, {"to": "1 B", "distance_Å": 1.38, "stretching_constant_eV_per_Å2": 21.0}, {"to": "1 N", "distance_Å": 1.91, "stretching_constant_eV_per_Å2": 17.1}, {"to": "2 B", "distance_Å": 2.04, "stretching_constant_eV_per_Å2": 7.6}], "principal_stiffnesses_against_moving_that_atom_alone_eV_per_Å2": {"F": [5.2, 20.6, 76.8]}}, "HSE06": {"mean_conductivity_at_300_K_without_free_carriers_W_per_m_K": {"pure": 879, "1e17 per cm³": 877, "1e18 per cm³": 864, "1e19 per cm³": 778, "1e20 per cm³": 478, "1e21 per cm³": 176}, "defects_per_cm3_that_lower_it_by": {"a tenth": 8.3e+18, "half": 1.3e+20}, "with_1e20_defects_per_cm3": {"fall_at_300_K_percent": 46, "added_thermal_resistivity_at_300_K_m_K_per_kW": 0.96, "conductivity_at_300_K_with_part_of_the_scattering_W_per_m_K": {"the change of the bonds alone, as if the guest had no mass": 496}, "other_conductivities_W_per_m_K": {"at 200 K": {"pure": 1720, "with_defects": 807}, "at 400 K": {"pure": 651, "with_defects": 389}, "at 600 K": {"pure": 460, "with_defects": 310}, "with boundaries that limit free paths to 20 nm, at 300 K": {"pure": 69.4, "with_defects": 60.2}, "with boundaries that limit free paths to 100 nm, at 300 K": {"pure": 226, "with_defects": 158}, "with boundaries that limit free paths to 1000 nm, at 300 K": {"pure": 579, "with_defects": 314}}, "below_which_half_of_the_heat_is_carried_by_relaxation_times_at_300_K": {"frequency_THz": {"pure": 11}, "free_path_nm": {"pure": 310}}, "mean_scattering_rates_of_phonons_at_300_K_per_ns": {"3 THz": {"by_the_defects": 0.25, "by_their_bonds_alone": 0.049, "in_the_pure_crystal": 4.7}, "4 THz": {"by_the_defects": 130, "by_their_bonds_alone": 0.17, "in_the_pure_crystal": 8.4}, "6 THz": {"by_the_defects": 2.5, "by_their_bonds_alone": 1.2, "in_the_pure_crystal": 16}, "8 THz": {"by_the_defects": 11, "by_their_bonds_alone": 8.6, "in_the_pure_crystal": 23}, "12 THz": {"by_the_defects": 68, "by_their_bonds_alone": 78, "in_the_pure_crystal": 35}, "16 THz": {"by_the_defects": 81, "by_their_bonds_alone": 90, "in_the_pure_crystal": 65}}}, "lowest_resonance": {"frequency_THz": 4.0}, "the_guest's_neighbours": [{"to": "1 N", "distance_Å": 1.35, "stretching_constant_eV_per_Å2": 33.5}, {"to": "1 B", "distance_Å": 1.37, "stretching_constant_eV_per_Å2": 23.5}, {"to": "1 N", "distance_Å": 1.89, "stretching_constant_eV_per_Å2": 18.3}, {"to": "2 B", "distance_Å": 2.01, "stretching_constant_eV_per_Å2": 7.6}], "principal_stiffnesses_against_moving_that_atom_alone_eV_per_Å2": {"F": [4.9, 20.9, 84.1]}}, "PBEsol": {"mean_conductivity_at_300_K_without_free_carriers_W_per_m_K": {"pure": 844, "1e17 per cm³": 843, "1e18 per cm³": 831, "1e19 per cm³": 747, "1e20 per cm³": 451, "1e21 per cm³": 166}, "defects_per_cm3_that_lower_it_by": {"a tenth": 8.4e+18, "half": 1.2e+20}, "with_1e20_defects_per_cm3": {"fall_at_300_K_percent": 47, "added_thermal_resistivity_at_300_K_m_K_per_kW": 1.0, "conductivity_at_300_K_with_part_of_the_scattering_W_per_m_K": {"the change of the bonds alone, as if the guest had no mass": 486}, "other_conductivities_W_per_m_K": {"at 200 K": {"pure": 1640, "with_defects": 761}, "at 400 K": {"pure": 626, "with_defects": 368}, "at 600 K": {"pure": 436, "with_defects": 292}, "with boundaries that limit free paths to 20 nm, at 300 K": {"pure": 69.5, "with_defects": 59.7}, "with boundaries that limit free paths to 100 nm, at 300 K": {"pure": 225, "with_defects": 154}, "with boundaries that limit free paths to 1000 nm, at 300 K": {"pure": 566, "with_defects": 301}}, "below_which_half_of_the_heat_is_carried_by_relaxation_times_at_300_K": {"frequency_THz": {"pure": 11}, "free_path_nm": {"pure": 290}}, "mean_scattering_rates_of_phonons_at_300_K_per_ns": {"3 THz": {"by_the_defects": 0.2, "by_their_bonds_alone": 0.055, "in_the_pure_crystal": 5.2}, "4 THz": {"by_the_defects": 28, "by_their_bonds_alone": 0.19, "in_the_pure_crystal": 9.2}, "6 THz": {"by_the_defects": 3.3, "by_their_bonds_alone": 1.3, "in_the_pure_crystal": 17}, "8 THz": {"by_the_defects": 13, "by_their_bonds_alone": 7.3, "in_the_pure_crystal": 23}, "12 THz": {"by_the_defects": 75, "by_their_bonds_alone": 90, "in_the_pure_crystal": 37}, "16 THz": {"by_the_defects": 85, "by_their_bonds_alone": 89, "in_the_pure_crystal": 69}}}, "lowest_resonance": {"frequency_THz": 4.4}, "the_guest's_neighbours": [{"to": "1 N", "distance_Å": 1.38, "stretching_constant_eV_per_Å2": 24.8}, {"to": "1 B", "distance_Å": 1.38, "stretching_constant_eV_per_Å2": 22.4}, {"to": "1 N", "distance_Å": 1.88, "stretching_constant_eV_per_Å2": 17.0}, {"to": "2 B", "distance_Å": 2.02, "stretching_constant_eV_per_Å2": 7.8}], "principal_stiffnesses_against_moving_that_atom_alone_eV_per_Å2": {"F": [5.1, 20.7, 71.3]}}}, "agreement": "At 300 K, 1e20 of these defects per cm³ lower the mean conductivity by 46% in r²SCAN, 46% in HSE06 and 47% in PBEsol. So the methods agree closely on the added resistivity, whose largest value is 1.13 times the smallest. The lowest resonance is at 4.3 THz in r²SCAN, 4.0 THz in HSE06 and 4.4 THz in PBEsol.", "structure": {"host": {"cell_in_Å": {"r²SCAN": {"a": 3.613}, "HSE06": {"a": 3.597}, "PBEsol": {"a": 3.607}}, "sites_in_r²SCAN": [["B", "4a", 0.0, 0.0, 0.0], ["N", "4c", 0.25, 0.25, 0.25]], "starting_structure": "a measured one from the Crystallography Open Database"}, "the_guest's_place_in_r²SCAN_as_fractions_of_the_cell": [0.582, 0.082, 0.72], "nearby_atoms_in_r²SCAN_in_Å_from_the_guest_with_x_along_a_and_y_in_the_plane_of_a_and_b": [["F", 0.0, 0.0, 0.0], ["N", 0.94, 0.94, 0.37], ["B", -0.59, -0.59, -1.1], ["N", -1.35, -1.35, 0.03], ["B", -0.25, 1.67, 1.14], ["B", 1.67, -0.25, 1.14], ["N", -1.26, 0.56, -1.77], ["N", 0.56, -1.26, -1.77], ["N", -1.17, 0.62, 1.9], ["N", 0.62, -1.17, 1.9], ["B", -2.13, -0.32, 0.98], ["B", -0.32, -2.13, 0.98], ["B", 1.6, 1.6, -0.81], ["N", -1.17, 2.41, 0.12], ["N", 2.41, -1.17, 0.12], ["B", -2.11, 1.49, -0.8], ["B", 1.49, -2.11, -0.8]]}, "notes": {"on all the methods": ["These values are for this defect alone, spread at random, with no clusters or precipitates. The higher concentrations may be far more than the crystal can dissolve.", "A charged defect comes with free carriers or with other defects that balance its charge, and their own scattering is left out, as is any heat that carriers conduct. For a shallow dopant, the free carriers can scatter more than the dopant does.", "The charge's pull on the ions is included only within the supercell. In 16 tests in r²SCAN, carrying it on to 11 Å by Coulomb's law typically raised the added resistivity by about 10% (from −4 to +21%), so it's probably a little low here, unless other charges screen that pull. The rates at the lowest frequencies typically rose by half, and at most nearly threefold, while some others fell. In 56 more tests it moved the lowest resonance by over 10% in about a tenth, and at most by a factor of two.", "Spin–orbit coupling is left out.", "In r²SCAN, the added resistivity at 1e20 per cm³ changes by 1.4% without the finest mesh of wavevectors, by relaxation times, and by 0.79% if the second neighbours' own force constants come from the strain alone.", "In the small supercell, one k-point leaves a force of up to 0.33 eV/Å in r²SCAN on the structure that was relaxed with several. So the defect feels its periodic images strongly there, and the other methods' differences from r²SCAN are less sure.", "The pure crystal's own force constants and scattering rates were calculated once beforehand, in 86 core-hours, which the runs below leave out.", "VASP prints its BRMIX warning once in a charged cell's first, rough run, since that starts from neutral atoms' density. That one is harmless."]}, "run_times": ["r²SCAN relaxation in VASP (65 atoms): 199 s on 32 vCPUs (Intel Xeon).", "r²SCAN relaxation in VASP, 2 runs (65 to 217 atoms): 28 to 968 s each on 16 vCPUs (AMD EPYC).", "r²SCAN force constants in VASP, 5 runs (65 to 217 atoms): 941 to 2,287 s each on 16 vCPUs (AMD EPYC, Intel Xeon).", "the change in the force constants, and the supercell's stability, 4 runs: 1 to 2 s each on 4 vCPUs (AMD EPYC).", "the T-matrix, and the Boltzmann equation in phono3py, 3 runs: 239 to 433 s each on 16 vCPUs (AMD EPYC).", "the scattering's phase shifts, for any resonances, 3 runs: 70 to 80 s each on 16 vCPUs (Intel Xeon).", "HSE06 relaxation in VASP (65 atoms): 208 s on 16 vCPUs (AMD EPYC).", "HSE06 force constants in VASP (65 atoms): 2,203 s on 16 vCPUs (AMD EPYC).", "PBEsol relaxation in VASP (65 atoms): 37 s on 16 vCPUs (AMD EPYC).", "PBEsol force constants in VASP (65 atoms): 250 s on 16 vCPUs (Intel Xeon)."]}